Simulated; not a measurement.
{"formula": "Cs2LiNbTe4", "space_group": "Fddd", "property": "relaxed structure and formation energy", "method": {"name": "r²SCAN+rVV10", "program": "dft", "known_error": "On compounds with a large volume per atom in our tests, it missed measured formation enthalpies by 0.06 eV per atom and volumes by 1.7% on average. Its competing phases and elements may have used any of our builds. Put on one zero, their energies agreed within 0.13 meV per atom in nine of ten, but about one magnetic run in fifty ended in another state."}, "notes": ["A learned potential took the relaxation's first steps, and DFT finished it. No distortion of lower symmetry was looked for, except any that an order of spins or orbitals brings, so the crystal may be unstable against one.", "The values with spin–orbit coupling rest on a further run, with no atom moved. All the others leave it out.", "The hull is built from a list of measured and predicted phases of these elements, in the same method. Most of those were relaxed by a learned potential and then loosely by DFT, which in a few left the potential's cell as it was.", "In our tests the cohesive energies of 22 transition metals missed by 0.4 eV per atom on average, and a compound carries its elements' errors in proportion.", "The formation energy is relative to bcc Cs, bcc Li, bcc Nb and trigonal Te.", "The gap in r²SCAN+rVV10 is typically 20 to 30% too narrow, by our tests."], "values": {"formation_energy_eV_per_atom": -0.972, "energy_above_hull_meV_per_atom": 25, "cohesive_energy_eV_per_atom": 3.47, "band_gap_eV": 1.27, "gap_is_direct": false, "least_direct_gap_eV": 1.29, "density_g_per_cm3": 4.48, "volume_Å3_per_atom": 40.56, "magnetic_order": "none", "formation_energy_with_spin_orbit_eV_per_atom": -0.968, "band_gap_with_spin_orbit_eV": 1.21, "least_direct_gap_with_spin_orbit_eV": 1.26, "dimensions_of_bonding": 3, "is_polar": false, "nearest_neighbours_Å": {"Nb–Te": 2.62, "Li–Te": 2.74, "Cs–Te": 3.87}, "neighbours": {"Cs": "8 Te at 3.87 to 4.07 Å", "Li": "4 Te at 2.74 Å and 2 Nb at 3.27 Å [LiTe₄ tetrahedron, angles 101 to 114°]", "Nb": "4 Te at 2.62 Å and 2 Li at 3.27 Å [NbTe₄ tetrahedron]", "Te": "1 Nb at 2.62 Å, 1 Li at 2.74 Å and 4 Cs at 3.87 to 4.07 Å"}, "lowest_mixture_of_other_formulas": [{"formula": "Cs3NbTe4", "space_group": "Pnma", "share_of_atoms": 0.667, "formation_energy_eV_per_atom": -1.056, "structure_is_by_analogy": true}, {"formula": "Li2Te", "space_group": "Fm-3m", "share_of_atoms": 0.188, "formation_energy_eV_per_atom": -1.178, "structure_is_from": "the Materials Project"}, {"formula": "NbTe2", "space_group": "C2/m", "share_of_atoms": 0.094, "formation_energy_eV_per_atom": -0.547, "structure_is_from": "the Materials Project"}, {"formula": "NbTe4", "space_group": "P4/ncc", "share_of_atoms": 0.052, "formation_energy_eV_per_atom": -0.385, "structure_is_from": "the Materials Project"}], "energy_above_that_mixture_meV_per_atom": 25}, "structure": {"origin_choice": 2, "cell": {"a": 6.542, "b": 14.741, "c": 26.915}, "sites": [["Cs", "16g", 0.125, 0.125, 0.3033], ["Li", "8a", 0.125, 0.125, 0.125], ["Nb", "8b", 0.125, 0.125, 0.625], ["Te", "32h", 0.1092, 0.2733, 0.8193]], "relaxed_in": "r²SCAN+rVV10", "before_relaxation": {"source": "a calculated one from the Alexandria database", "space_group": "Fddd", "origin_choice": 2, "cell": {"a": 6.586, "b": 15.383, "c": 27.583}, "sites": [["Cs", "16g", 0.125, 0.125, 0.3049], ["Li", "8a", 0.125, 0.125, 0.125], ["Nb", "8b", 0.125, 0.125, 0.625], ["Te", "32h", 0.1072, 0.2763, 0.8201]]}}, "notes_on_the_results": {"notes": ["Through its 4 Te, Li shares edges with 2 Nb. Through its 4 Te, Nb shares edges with 2 Li. That count leaves out Cs.", "Another structure of this formula, one built by analogy with a form of Cs₂LiNbSe₄, in space group Fddd too but with its atoms arranged differently, lies 19 meV per atom below the crystal. That structure has a formation energy of −0.991 eV per atom and 40.6 Å³ per atom, and is listed with 16 atoms in its primitive cell. On its own mesh of k-points, that structure's gap is 1.3 eV in r²SCAN+rVV10.", "The relaxed crystal is itself among the listed phases, one from Alexandria.", "No moments survive from a start with parallel spins.", "The band gap is indirect, from a point near k = (0.49, 0, 0) to Γ. The least direct gap lies at Γ. Here k is in the reciprocal axes of the conventional cell."]}, "run_times": {"relaxation_and_ground_state": ["The learned potential PET-MAD, first guess at the structure, which DFT may not use (16 atoms): 12 s on 4 vCPUs (Intel Xeon).", "r²SCAN+rVV10 single point, 2 runs (16 atoms): 11 s (12 k-points) and 18 s (20 k-points, spin-polarised) on 4 vCPUs.", "r²SCAN+rVV10 relaxation (16 atoms, 20 k-points, 8 steps): 38 s on 4 vCPUs (Intel Xeon 6975P-C).", "r²SCAN+rVV10 relaxation (16 atoms, 81 k-points, 2 steps): 3 s on one H100 GPU.", "r²SCAN+rVV10 single point with band energies, 3 runs (16 atoms, 20 k-points): from 7 s (bands at 15 k-points) to 8 s (bands at 19 k-points) on 16 vCPUs (AMD EPYC), summing to 23 s.", "r²SCAN+rVV10+SOC single point with band energies (16 atoms, 12 k-points, bands at 10 k-points): 13 s on 16 vCPUs (AMD EPYC).", "Together these used 15 vCPU-minutes and 3 s of an H100."]}}